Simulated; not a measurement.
{"formula": "VRhPt4", "space_group": "Cmc2_1", "property": "a calculation that gave no result", "of": {"calculation": "a calculation of field gradients", "settings": {"element": "Pt", "spin_orbit": false}}, "method": {"name": "a calculation of field gradients, for the crystal as relaxed in r²SCAN", "program": "dft"}, "caution": "The crystal's structure or ground state is in some doubt; see the notes after the results.", "structure": {"cell": {"a": 3.831, "b": 11.724, "c": 7.797}, "sites": [["V", "4a", 0, 0.1709, 0], ["Rh", "4a", 0, 0.3321, 0.2646], ["Pt", "4a", 0, 0.0021, 0.7574], ["Pt", "4a", 0, 0.173, 0.5077], ["Pt", "4a", 0, 0.3308, 0.7517], ["Pt", "4a", 0, 0.4956, 0.5075]], "relaxed_in": "r²SCAN", "starting_structure": "a calculated one from the Alexandria database"}, "ground_state": {"method": "r²SCAN", "program": "dft", "energy_above_hull_meV_per_atom": 12, "magnetic_order": "ferrimagnetic", "kind_of_order_is_decided_in_this_method": false}, "notes_on_the_results": {"notes": ["The electrons settled in another state when they were calculated again.", "The remaining notes are on the crystal's structure and ground state.", "DFT often gives a metal weak moments that the real one lacks, so this one's may not be real.", "Spin–orbit coupling takes the ground state's largest spin moment from 0.63 to 0.41 μB."]}, "run_times": {"this_calculation": ["r²SCAN single point with electric field gradients, 3 runs (12 atoms, spin-polarised, 800 eV cutoff): from 4.9 min (540 k-points) to 10 min (1,080 k-points) on 16 vCPUs (AMD EPYC), summing to 21 min."]}}